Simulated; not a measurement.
{"formula": "SrCd3Br8", "space_group": "R-3m", "property": "spin–orbit splittings at the band edges", "method": {"name": "r²SCAN with spin–orbit coupling", "program": "dft", "known_error": "In our tests on 11 semiconductors with no atom heavier than tellurium, r²SCAN's split-off energies were typically 5% under the measured ones (in Carrier and Wei, arXiv:cond-mat/0403409), while its gaps are usually too narrow, and its spin splittings have had only one test against measurement (Sakano et al., arXiv:1205.3005)."}, "notes": ["The bands, and so the gap, were made self-consistent with spin–orbit coupling, with no atom moved.", "The crystal has an inversion, which with time reversal keeps every level twofold, so no band's spins are split.", "The remaining notes are on the crystal's structure and ground state.", "The gap of a halide in r²SCAN+rVV10 is typically 25 to 35% too narrow, by our tests."], "values": {"r²SCAN_gap_without_the_coupling_eV": 3.37, "r²SCAN_gap_with_the_coupling_eV": 3.25, "valence_top_at": "Γ", "conduction_bottom_at": "Γ", "valence_spin_splitting_meV": 0, "valence_spin_splitting_coefficient_α_eV_Å": 0, "conduction_spin_splitting_meV": 0, "conduction_spin_splitting_coefficient_α_eV_Å": 0}, "structure": {"cell": {"a": 8.217, "c": 18.88}, "sites": [["Sr", "3a", 0, 0, 0], ["Cd", "9e", 0.5, 0, 0], ["Br", "6c", 0, 0, 0.2513], ["Br", "18h", 0.155, 0.845, 0.5827]], "relaxed_in": "r²SCAN+rVV10", "starting_structure": "a calculated one from the Alexandria database"}, "ground_state": {"method": "r²SCAN+rVV10", "program": "dft", "energy_above_hull_meV_per_atom": 38, "magnetic_order": "none"}, "notes_on_the_results": {"notes": ["Without the coupling, neither edge is a threefold level that lies clear of the other bands, so no split-off energy is given."]}, "run_times": {"this_property": ["r²SCAN single point, 2 runs (12 atoms): 11 s (3×3×3 k-mesh) and 19 s (5×5×5 k-mesh) on 4 vCPUs (Intel Xeon).", "r²SCAN single point with band energies, 2 runs (12 atoms, 3×3×3 k-mesh): 19 s (bands at 24 k-points) and 21 s (bands at 42 k-points) on 4 vCPUs (Intel Xeon).", "r²SCAN+SOC single point with band energies (12 atoms, 3×3×3 k-mesh, with a search for the band edges over many further k-points): 13 s on 16 vCPUs (Intel Xeon).", "Together these used 8.1 vCPU-minutes."]}}